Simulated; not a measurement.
{"formula": "CsI", "space_group": "Pm-3m", "property": "the elastic constants, and the bulk, shear and Young's moduli", "method": {"name": "small strains, starting from the crystal as relaxed in r²SCAN", "program": "VASP 6.6.1", "run_in": "r²SCAN", "as_run": ["VASP strained the relaxed crystal, in r²SCAN."], "in_general": "The cell is strained slightly along each independent direction, its atoms are relaxed, and the elastic constants are read from the stresses, in the ground state's own method and magnetic order. The moduli are Hill's means for a dense polycrystal at 0 K. They say how a perfect crystal gives at first, and nothing of when it yields or breaks. Our DFT code, VASP or ABINIT gives the forces and stresses, and our own scripts fit the constants to them. Outside our DFT code they also relax the atoms, and they correct VASP's stress for its cutoff."}, "notes": ["VASP strained the relaxed crystal, in r²SCAN."], "structure": {"cell": {"a": 4.611}, "sites": [["Cs", "1a", 0, 0, 0], ["I", "1b", 0.5, 0.5, 0.5]], "relaxed_in": "r²SCAN", "starting_structure": "a measured one from the Crystallography Open Database"}, "values": {"bulk_modulus_in_GPa": 12, "shear_modulus_in_GPa": 7, "Young's_modulus_in_GPa": 19}, "notes_on_the_results": {"notes": ["Elastic constants in GPa (atoms relaxed under strains of about 1%): C₁₁ = 24.2, C₁₂ = 6.2, C₄₄ = 6.6.", "A polycrystal, by Hill's mean: bulk modulus 12.2 GPa, shear modulus 7.5 GPa, Young's modulus 18.6 GPa, Poisson's ratio 0.25."]}, "run_times": {"this_calculation": ["The learned potential PET-OMat, finite-difference Hessian to precondition DFT's relaxation, 2 runs (2 atoms): 1 s each on 4 vCPUs.", "VASP, r²SCAN relaxation in a fixed cell for the elastic constants, 2 runs (2 atoms, 256 k-points, 1 step): 46 to 51 s each on 4 vCPUs (Intel Xeon).", "Together these used 6.6 vCPU-minutes."]}}